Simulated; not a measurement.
{"formula": "SrTe2F10", "space_group": "C2/c", "property": "effective masses", "method": {"name": "r²SCAN+rVV10 without spin–orbit coupling or phonons, as the bare bands' conductivity masses, averaged over each edge's carriers at 300 K", "program": "The DFT code and BoltzTraP2 26.3.1", "known_error": "In our tests against HSE06 with spin–orbit coupling, r²SCAN's mean masses were 8% off for the electrons of 12 semiconductors and 13% off for the holes of nine, which were mostly too light."}, "notes": ["The layers lie in the bc plane.", "A carrier's mass is the harmonic mean over directions.", "The distance to the next band is the least at one k-point, among the states within 0.1 eV of the edge.", "Spin–orbit coupling on its heavy atoms can change the masses markedly.", "Coordinates of k are in the reciprocal axes of the conventional cell.", "The remaining notes are on the crystal's structure and ground state.", "The gap of a halide in r²SCAN+rVV10 is typically 25 to 35% too narrow, by our tests."], "structure": {"cell": {"a": 16.938, "b": 4.642, "c": 9.758, "beta": 110.91}, "sites": [["Sr", "4e", 0, 0.0509, 0.25], ["Te", "8f", 0.1578, 0.4648, 0.5598], ["F", "8f", 0.0587, 0.251, 0.5502], ["F", "8f", 0.0692, 0.4181, 0.8636], ["F", "8f", 0.1055, 0.2657, 0.1567], ["F", "8f", 0.1653, 0.1006, 0.4532], ["F", "8f", 0.2019, 0.2629, 0.7459]], "relaxed_in": "r²SCAN+rVV10", "starting_structure": "a calculated one from the Open Quantum Materials Database"}, "values": {"electron_mass_mₑ": 1.3, "electron_masses_by_direction_mₑ": {"along b": 1.1, "at 9° from the normal to the ab plane": 1.1, "at 9° from a": 1.7}, "electron_mass_within_layers_mₑ": 1.1, "electron_density_of_states_mass_mₑ": 2.0, "effective_density_of_conduction_states_at_300_K_per_cm3": 6.9e+19, "conduction_bottom_at": "near k = (1, 0.35, 0)", "distance_to_the_next_conduction_band_eV": 0.24, "hole_mass_mₑ": 2.8, "hole_masses_by_direction_mₑ": {"at 25° from the normal to the ab plane": 1.3, "along b": 3.9, "along [10−1]": 16}, "hole_mass_within_layers_mₑ": 3.1, "hole_density_of_states_mass_mₑ": 5.4, "effective_density_of_valence_states_at_300_K_per_cm3": 3.2e+20, "valence_top_at": "near k = (0, 0.31, 0)", "distance_to_the_next_valence_band_eV": 0.0}, "ground_state": {"method": "r²SCAN+rVV10", "program": "dft", "energy_above_hull_meV_per_atom": 0, "magnetic_order": "none"}, "run_times": {"this_property": ["r²SCAN+rVV10 single point with band energies, 6 runs (26 atoms, 36 k-points): from 6 s (bands at 1 k-point) to 53 s (bands at 320 k-points) on 16 vCPUs (AMD EPYC), summing to 2.9 min.", "BoltzTraP2, band interpolation and Boltzmann transport (26 atoms, 8 bands, 558 irreducible k-points): 5 s on 4 vCPUs (Intel Xeon).", "Together these used 46 vCPU-minutes."]}}